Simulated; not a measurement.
{"formula": "DyNiSb", "space_group": "F-43m", "property": "relaxed structure and ground state", "method": {"name": "vdW-DF-cx", "program": "VASP 6.6.1", "in_general": "The crystal is relaxed with density functional theory in VASP, a plane-wave PAW code, using vdW-DF-cx, a nonlocal van der Waals functional, with spin. DFT starts from a learned potential's guess (PET-MAD or PET-OMat) where that lies near the starting structure, and from the starting structure too where the guess goes far. A few collinear magnetic orders are tried wherever a moment survives, and the relaxation keeps the starting symmetry unless such an order lowers it. All this is at 0 K, for perfectly ordered crystals, without zero-point energy, spin–orbit coupling or a Hubbard U. VASP gives the energies, forces and stresses, and our own optimiser moves the atoms and the cell, with the stress corrected for the finite cutoff.", "caveats": ["Holding 4f in the core can leave false steps in formation energy against La and Lu, which keep it in the valence. We haven't measured them in vdW-DF-cx. A frozen 4f shell overstates the lanthanides' contraction. In our r²SCAN tests against measured cells, insulators' volumes were typically 2% too large with Pr or Nd and 1 to 2% too small with Dy to Tm, against 0.5% too large with Y, La or Lu.", "Our PAW files hold the 4f electrons of Dy in the core, as those of a trivalent ion, so its 4f moments and levels are left out unless a method treats that shell by name."]}, "notes": ["Dy is calculated as trivalent, with its 4f electrons held in the core, so their moment and levels are left out.", "Holding 4f in the core can leave false steps in formation energy against La and Lu, which keep it in the valence. We haven't measured them in vdW-DF-cx. A frozen 4f shell overstates the lanthanides' contraction. In our r²SCAN tests against measured cells, insulators' volumes were typically 2% too large with Pr or Nd and 1 to 2% too small with Dy to Tm, against 0.5% too large with Y, La or Lu."], "structure": {"cell": {"a": 6.269}, "sites": [["Dy", "4a", 0, 0, 0], ["Ni", "4c", 0.25, 0.25, 0.25], ["Sb", "4b", 0.5, 0.5, 0.5]], "relaxed_in": "vdW-DF-cx", "starting_structure": "a measured one from the Crystallography Open Database", "before_relaxation": {"space_group": "F-43m", "cell": {"a": 6.308}, "sites": [["Dy", "4a", 0, 0, 0], ["Ni", "4c", 0.25, 0.25, 0.25], ["Sb", "4b", 0.5, 0.5, 0.5]]}}, "values": {"volume_Å3_per_atom": 20.53, "density_g_per_cm3": 9.25, "formation_energy_eV_per_atom": -0.944, "band_gap_eV": 0.31, "least_direct_gap_eV": 1.23, "magnetic_order_without_4f_moments": "none"}, "measured": ["Measured at an unlisted temperature: a = 6.308 Å (Proc. Rare Earth Res. Conf., 11th 2, 642, 1974; COD 1524279). The relaxed volume is 1.8% smaller."], "notes_on_the_results": {"notes": ["Relaxed DyNiSb: space group F-43m, 3 atoms in the primitive cell, 20.53 Å³ per atom, 9.25 g/cm³", "Neighbours: Dy has 4 Ni at 2.71 Å and 6 Sb at 3.13 Å. Ni has 4 Sb at 2.71 Å and 4 Dy at 2.71 Å. Sb has 4 Ni at 2.71 Å and 6 Dy at 3.13 Å.", "Formation energy: −0.944 eV per atom, from hcp Dy (space group P6_3/mmc), ferromagnetic fcc Ni (space group Fm-3m) and rhombohedral Sb (space group R-3m).", "Magnetism: no moments survive from a start with parallel spins. Dy's 4f moment is left out, since its 4f electrons are held in the core.", "Band gap (vdW-DF-cx): 0.31 eV, indirect, from Γ to X. The least direct gap is 1.23 eV, at a point near k = (0.17, 0.06, 0). Here k is in the reciprocal axes of the conventional cell."]}, "run_times": {"this_calculation": ["VASP, vdW-DF-cx single point, 5 runs (3 atoms): from 11 s (5×5×5 k-mesh, light settings) to 33 s (4×4×4 k-mesh, spin-polarised, light settings) on 16 vCPUs, summing to 1.9 min.", "The learned potential PET-OMat, finite-difference Hessian to precondition DFT's relaxation (3 atoms): 11 s on 4 vCPUs (AMD EPYC).", "VASP, vdW-DF-cx relaxation (3 atoms, 6×6×6 k-mesh, 3 steps): 47 s on 16 vCPUs (AMD EPYC).", "VASP, vdW-DF-cx single point with band energies (3 atoms, 7×7×7 k-mesh, bands at 99 k-points): 51 s on 16 vCPUs (Intel Xeon).", "Together these used 57 vCPU-minutes."]}}